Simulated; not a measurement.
{"formula": "KMnF4·H2O", "space_group": "C2/c", "property": "orbital make-up of the electronic states", "method": {"name": "r²SCAN+U (U = 1.7 eV on Mn), with Löwdin's projections of the states", "program": "our DFT code", "known_error": "In our tests on eleven compounds of Cr to Ni, VASP's U, which acts on other orbitals than our DFT code's, gave the d states 1 to 9 points more of the valence edge, in one made the lowest empty state another band's, and moved the d states' centre up by up to 0.4 eV and the anion's p down by up to 0.6 in the five where those were compared, while another choice of orbitals often changes a share by 10 to 60% of itself."}, "notes": ["Our DFT code projects the states on free atoms' orbitals, made orthogonal by Löwdin's method, and our own script averages over energy, so counts and shares are approximate.", "A shell's centre is the mean energy of the middle 80% of its filled states, over all its element's atoms, and its marks are the means around their 10% and 90% points. Its count includes its share of the bonds, so a formally empty shell has one too.", "What a shell has below the lowest energy that is counted, as in the 2s bands of N, O and F, is left out, so its count can be short.", "Energies are from the valence-band top, and states are counted down to −12 eV, or −17 for K 3p. A shell may have gaps between its marks, so its centre is a mean and needn't be a level. Weight in a distant band can pull a mark far out, and the centre too.", "The U lowers the filled states of the shell that it acts on and raises the empty ones, so these figures depend on its size.", "The shares of the highest filled and the lowest empty state are means over any states that are degenerate with them. Those within 0.3 eV can differ, since a flatter band nearby can outweigh that state.", "The rest of the states lies in shells that aren't named, such as most elements' outer s, or in no orbital, as between the atoms. Most metals' empty p shells aren't projected on, so their neighbours' counts and shares take in part of that weight.", "The remaining notes are on the crystal's structure and ground state.", "In our tests on five chlorides and bromides, the gap in r²SCAN with a U was up to 1.5 eV too narrow. We have tested no fluoride, whose gap may be several eV too narrow.", "r²SCAN+U can choose the wrong magnetic order, or give one to a crystal that really has none."], "caution": "The crystal's structure or ground state is in some doubt; see the notes after the results.", "structure": {"cell": {"a": 13.706, "b": 6.181, "c": 10.332, "beta": 103.42}, "sites": [["K", "8f", 0.0784, 0.2392, 0.4432], ["Mn", "4c", 0.25, 0.25, 0], ["Mn", "4e", 0, 0.7468, 0.25], ["O", "8f", 0.2389, 0.3165, 0.1976], ["H", "8f", 0.1804, 0.4052, 0.2003], ["H", "8f", 0.2035, 0.1059, 0.7496], ["F", "8f", 0.069, 0.4689, 0.6826], ["F", "8f", 0.073, 0.0394, 0.6886], ["F", "8f", 0.1013, 0.2416, 0.9404], ["F", "8f", 0.2476, 0.4642, 0.4643]], "relaxed_in": "r²SCAN+U (U = 1.7 eV on Mn)", "starting_structure": "a measured one from the Crystallography Open Database"}, "values": {"filled_shells": {"K 3p": {"electrons_per_atom": 6.0, "centre_eV": -11.54, "lower_mark_eV": -11.6, "upper_mark_eV": -11.5}, "Mn 3d": {"electrons_per_atom": 4.8, "centre_eV": -3.65, "lower_mark_eV": -5.8, "upper_mark_eV": -0.9}, "O 2p": {"electrons_per_atom": 5.0, "centre_eV": -4.57, "lower_mark_eV": -8.0, "upper_mark_eV": -2.0}, "H 1s": {"electrons_per_atom": 0.3, "centre_eV": -7.58, "lower_mark_eV": -8.1, "upper_mark_eV": -4.9}, "F 2p": {"electrons_per_atom": 5.7, "centre_eV": -3.71, "lower_mark_eV": -5.4, "upper_mark_eV": -2.3}}, "shares_within_0.3_eV_of_the_valence_band_top_percent": {"Mn 3d": 51, "O 2p": 26, "F 2p": 19, "the rest": 4}, "shares_within_0.3_eV_of_the_conduction_band_bottom_percent": {"Mn 3d": 63, "F 2p": 30, "O 2p": 2, "the rest": 4}, "shares_of_the_highest_filled_state_percent": {"Mn 3d": 50, "O 2p": 26, "F 2p": 20, "the rest": 3}, "shares_of_the_lowest_empty_state_percent": {"Mn 3d": 64, "F 2p": 31, "H 1s": 1, "the rest": 4}}, "ground_state": {"method": "r²SCAN+U", "program": "our DFT code", "energy_above_hull_meV_per_atom": 3, "magnetic_order": "ferrimagnetic"}, "notes_on_the_results": {"notes": ["The highest energy at which K 3p holds most of the states is −11.43 eV, and the next band begins 3.25 eV above that.", "The remaining notes are on the crystal's structure and ground state.", "The electrons with a U may settle in several states, and this is the lowest that a search found in this cell."]}, "run_times": {"this_property": ["Our DFT code, r²SCAN+U single point with density of states (36 atoms, 75 k-points, 600-point k-mesh for the density of states, spin-polarised): 4.0 min on 16 vCPUs (AMD EPYC)."]}}